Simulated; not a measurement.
{"formula": "Na3As", "space_group": "P6_3/mmc", "property": "point defect", "of": {"defect": "Ca on Na's site", "site": ["Na", "4f", "1/3", "2/3", 0.5808]}, "method": {"name": "r²SCAN supercell at one k-point, searched from several starting structures in PBEsol, corrected for its size, and set against HSE06's band edges", "program": "VASP 6.6.1, with our DFT code for the band edges and the permittivity, and pydefect 0.10.1 for the correction"}, "notes": ["Charges from +1 to −1 were calculated, in a supercell of 48 atoms whose images lie 10.1 Å apart. There, at one mean-value k-point, away from Γ, VASP relaxed eleven defect structures with PBEsol, and then, with r²SCAN, the best at each charge that the defect held. A relaxation stops, often at its first step in the second functional, once it is predicted to gain under 4 meV more in the first or 8 meV in the second, and that gain is counted. One that runs out of steps may have up to 50 meV left. The size correction (after Kumagai and Oba) uses a static permittivity of 12.2 to 13.4 by axis. Of two sites it is on the one that is lowest at a charge of +1, by 0.13 eV in PBEsol. Its other charges were started only there, and on another site its levels may differ.", "Aligned by the mean electrostatic potential, HSE06's valence-band top lies 0.23 eV below r²SCAN's, and its conduction-band bottom 0.18 eV below r²SCAN's, whose gap is 0.69 eV with the supercell's settings. Unless it is said below, a deep level stays put while those edges move, so its depth changes by that edge's shift.", "Only the nearest neighbours are listed, so longer bonds may be left out."], "caution": "Some of these results are doubtful; see the notes after them.", "structure": {"cell": {"a": 5.04, "c": 8.976}, "sites": [["Na", "2b", 0, 0, 0.25], ["Na", "4f", "1/3", "2/3", 0.5808], ["As", "2c", "1/3", "2/3", 0.25]], "relaxed_in": "r²SCAN", "starting_structure": "a calculated one from the Materials Project"}, "values": {"host_band_gap_eV": 0.74, "stable_charges": [1, 0], "further_charges_may_be_stable": true, "transition_levels": [{"charges": "+1/0", "above_valence_band_eV": 0.73, "below_conduction_band_eV": 0.01, "kind": "shallow donor"}], "formation_energy_with_fermi_level_at_valence_band_top_eV": {"+1": -0.74, "0": -0.01}, "formation_energy_with_fermi_level_in_mid_gap_eV": -0.37, "growth_for_these_energies": {"favours_the_defect": "most", "chemical_potentials_from_elements_at_0_K_eV": {"Ca": -0.97, "Na": 0.0}, "in_equilibrium_with": ["elemental Na", "solid NaCaAs from our own calculations"]}}, "ground_state": {"method": "r²SCAN", "program": "our DFT code", "energy_above_hull_meV_per_atom": 0, "magnetic_order": "none"}, "notes_on_the_results": {"notes": ["The level (+1/0) is shallow: no deeper state of its electron was found by a search that began in PBEsol, and a hydrogen-like model with a calculated band mass of 0.12 free-electron masses binds it by under 0.01 eV.", "At a charge of +1, it has 4 As at 2.95 to 3.14 Å and 7 Na at 3.13 to 3.45 Å, where Na had 4 As at 2.97 to 3.28 Å and 7 Na at 3.04 to 3.28 Å.", "At a charge of −1 the extra electrons spread widely from each of the search's usual starting structures that settled in PBEsol, whose conduction band lies too low. So four distorted starting structures were relaxed again at a k-point where that band lies 0.32 eV higher. None gave a settled structure with those electrons localised in the gap. A DX centre isn't ruled out.", "With the Fermi level less than 0.74 eV above the valence-band top its energy is below zero, so it would form until it had pushed the Fermi level back. When neutral it costs about nothing, so it mixes freely with the host.", "The remaining notes are on the crystal's structure and ground state.", "At its size, the gap in r²SCAN is typically 20 to 40% too narrow, by our tests, and can be under half the real one."], "on_the_method": {"known_error": "Twenty donors' levels were 0.15 eV from measured ones on average, but the seven deeper than 0.1 eV were 0.4 off and the worst 1.4; formation energies were 0.5 eV off for Schottky and Frenkel pairs, nearly all in halides, and a like calculation of neutral oxygen vacancies was 0.8 eV off."}}, "run_times": {"this_property": ["Our DFT code, r²SCAN single point (8 atoms, 75 k-points): 5 s on 4 vCPUs (Intel Xeon).", "Our DFT code, HSE06 single point with band energies (8 atoms, 81 k-points, bands at 1 k-point): 29 s on 16 vCPUs (Intel Xeon).", "Our DFT code, r²SCAN single point with band energies (8 atoms, 144 k-points, bands at 4 k-points): 8 s on 4 vCPUs (Intel Xeon).", "Our DFT code, r²SCAN DFPT Γ-point phonons, permittivity and Born charges with their ground state (8 atoms, 320 k-points, further k-points of its own for the field's response): 54 s on 16 vCPUs (Intel Xeon).", "pydefect, finite-size charge corrections, 10 runs: 2 to 3 s each on 4 vCPUs (AMD EPYC), summing to 26 s.", "Its runs, timed or not, include those on the perfect crystal, and any on an element, but not those behind its hull of competing phases."]}}